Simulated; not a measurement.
{"formula": "ZrO2", "space_group": "Pca2_1", "property": "phonon-limited carrier mobility", "of": {"carriers": "holes"}, "method": {"name": "Iterated Boltzmann equation with all phonons and electron–phonon matrix elements in PBEsol at the structure given, dipoles and quadrupoles included, on bands that our own script fitted to HSE06's, with spin–orbit coupling in the bands but not in the permittivities", "program": "ABINIT 10.8.3, and our DFT code for HSE06's bands", "known_error": "It leaves out defects, dopants, polarons and two-phonon scattering, and in our tests ten mobilities of crystals without oxygen came out 0.7 to 3.2 times those measured, and those of KTaO₃'s and anatase's electrons, which lie in bands of d states, five and eight times."}, "notes": ["The conductivity mass is the harmonic mean over three axes.", "Values without an axis are means over directions.", "The acoustic phonons' share is that of the resistivity's mean over directions, on the coarser mesh of wavevectors.", "The remaining notes are on the crystal's structure and ground state.", "The gap in r²SCAN is typically 20 to 30% too narrow, by our tests."], "structure": {"cell": {"a": 5.287, "b": 5.073, "c": 5.098}, "sites": [["Zr", "4a", 0.0306, 0.2336, 0], ["O", "4a", 0.1342, 0.4323, 0.3582], ["O", "4a", 0.2294, 0.9637, 0.7512]], "relaxed_in": "r²SCAN", "starting_structure": "a calculated one from the Materials Project"}, "values": {"drift_mobility_300K_cm2_per_V_s": 10, "drift_mobility_by_axis_300K_cm2_per_V_s": {"a": 18, "b": 3.7, "c": 8.8}, "weighted_mobility_300K_cm2_per_V_s": 40, "diffusion_coefficient_300K_cm2_per_s": 0.26, "momentum_relaxation_time_300K_fs": 12, "acoustic_branches_share_of_resistance_to_nearest_5_percent": 10, "conductivity_mass_300K_in_electron_masses": 2.1, "conductivity_mass_by_axis_300K_in_electron_masses": {"a": 1.1, "b": 6.8, "c": 2.4}, "density_of_states_mass_of_all_valleys_300K_in_electron_masses": 2.5, "effective_density_of_states_300K_1e19_per_cm3": 9.8, "modelled_seebeck_coefficient_at_1e18_per_cm3_300K_microvolt_per_K": 550, "modelled_highest_power_factor_300K_microwatt_per_cm_K2": 3.7, "electronic_permittivity": 4.8, "static_permittivity": 26.4, "highest_phonon_energy_meV": 99}, "ground_state": {"method": "r²SCAN", "program": "our DFT code", "energy_above_hull_meV_per_atom": 17, "magnetic_order": "none"}, "notes_on_the_results": {"notes": ["Of the holes, 93% lie in one valley at Γ and 7% in two valleys near k = (0.1, 0.5, 0) in the cell's reciprocal vectors (104 meV further from the gap). The valleys' places and number are PBEsol's. HSE06 can misplace one valley against another by 0.1 eV, which could change the mobility severalfold.", "The permittivities are PBEsol's, with its gap widened by 1.68 eV, as much as HSE06 widens it between PBEsol's edges. With so large a part from the lattice, this calculation tends to overstate the static permittivity, sometimes twofold or more. 1/ε∞ − 1/ε₀, together with the polar phonons' energy, sets how strongly those of long wavelength scatter. The polar phonons that scatter most may lie below the highest. At shorter wavelengths the scattering keeps more of PBEsol's own screening.", "The Seebeck coefficient and the power factor are from a model with these carriers alone, in which the conductivity is a power of the energy, fitted to the Boltzmann equation's solution. The power factor is the highest within the doping that the model covers, at about 9 × 10¹⁹ per cm³. The model leaves out scattering by dopants, screening by their carriers, and phonon drag. It also takes all the valleys as one band. Where some lie a little further from the gap, as here, that can leave the power factor too low, by as much as half. In our tests on 19 samples of seven crystals, within the doping that it covers, the model gave 0.3 to 1.4 times the measured Seebeck coefficients, and typically 0.8 times. It gave 1.2 to 6 times four measured power factors. Whether a crystal with so wide a gap can be doped that far isn't calculated. With a third as many wavevectors the power factor is 18% higher.", "With PBEsol's own bands (conductivity mass 2.2 mₑ) and electronic permittivity (5.5), the mobility would be about the same. With a third as many wavevectors for the carriers, the mobility is 6% higher. That is for the mean. The coarser mesh gives 19 along a, 4.4 along b and 8.6 along c.", "The remaining notes are on the crystal's structure and ground state.", "The crystal lies 17 meV per atom above another structure of this formula, a measured one (COD 2300296) in space group P2_1/c."]}, "run_times": {"this_property": ["ABINIT, PBEsol search for band valleys with its ground state (12 atoms, bands with spin–orbit coupling): 57 min on 32 vCPUs (AMD EPYC).", "ABINIT, PBEsol DFPT electron–phonon coupling with its ground state and iterative Boltzmann mobilities (12 atoms, 3×3×3 q-mesh, k-meshes up to 22×10×14 near the band edge, bands with spin–orbit coupling): 5.5 h on 60 vCPUs (Intel Xeon)."]}}